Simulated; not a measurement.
{"formula": "K2Hf3OF12", "space_group": "R-3m", "property": "Bader charges", "method": {"name": "r²SCAN, with Bader's analysis of the density", "program": "our DFT code", "known_error": "In our tests on over 100 crystals, our DFT code's and VASP's mean charges of an element differed by 0.01 e in the median, and by about 0.3 e at most, in perchlorates, where our DFT code's match a calculation with all the electrons."}, "notes": ["A Bader charge is not an oxidation state: in a salt it's usually smaller, and in an alloy it also counts how the atoms share the space.", "Our own script averages the atoms' charges, and gives any maximum of the density on a bond between two like atoms of a non-metal or metalloid to those atoms.", "The values leave out spin–orbit coupling.", "The remaining notes are on the crystal's structure and ground state.", "The gap of a halide in r²SCAN is typically 25 to 35% too narrow, by our tests."], "values": {"mean_charges_e": {"K": 0.92, "Hf": 2.9, "O": -1.31, "F": -0.77}, "mean_basin_volumes_Å3": {"K": 19.6, "Hf": 9.2, "O": 12.6, "F": 13.5}}, "structure": {"cell": {"a": 7.648, "c": 28.713}, "sites": [["K", "3a", 0, 0, 0], ["K", "3b", 0, 0, 0.5], ["K", "6c", 0, 0, 0.1378], ["Hf", "18h", 0.1513, 0.8487, 0.2711], ["O", "6c", 0, 0, 0.2862], ["F", "18f", 0.3493, 0, 0], ["F", "18h", 0.1118, 0.8882, 0.5921], ["F", "18h", 0.1445, 0.8555, 0.2023], ["F", "18h", 0.1619, 0.8381, 0.9233]], "relaxed_in": "r²SCAN", "starting_structure": "a measured one from the Crystallography Open Database"}, "ground_state": {"method": "r²SCAN", "program": "our DFT code", "energy_above_hull_meV_per_atom": 0, "magnetic_order": "none"}, "run_times": {"this_property": ["Our DFT code, r²SCAN single point with Bader charges (36 atoms, 108 k-points): 21 s on 16 vCPUs (AMD EPYC)."]}}